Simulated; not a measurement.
{"formula": "V6O13", "space_group": "Cm", "property": "relaxed structure and formation energy", "method": {"name": "r²SCAN+U (U = 1 eV on V)", "program": "dft", "known_error": "On oxides and halides with a U in our tests, it missed measured formation enthalpies by 0.03 eV per atom and volumes by 1% on average. Its competing phases and elements may have used any of our builds. Put on one zero, their energies agreed within 0.13 meV per atom in nine of ten, but about one magnetic run in fifty ended in another state."}, "notes": ["A learned potential took the relaxation's first steps, and DFT finished it. No distortion of lower symmetry was looked for, except any that an order of spins or orbitals brings, so the crystal may be unstable against one.", "The hull is built from a list of measured and predicted phases of these elements, in the same method. Most of those were relaxed by a learned potential and then loosely by DFT, which in a few left the potential's cell as it was.", "The energies of the metals with a U, and of O₂, F₂ and Cl₂, each have a shift that is fitted to measured formation enthalpies.", "The states at the Fermi level are averaged over about 0.1 eV.", "A label such as V1 counts that element's sites, in the structure's order.", "The formation energy is relative to V's fitted energy and O₂'s fitted energy.", "r²SCAN+U can choose the wrong magnetic order, or give one to a crystal that really has none.", "A U can give moments to a compound with one d electron that really has none, as it does the metal SrVO₃, and VO₂, whose ions really pair."], "caution": "Some of these results are doubtful; see the notes after them.", "structure": {"cell": {"a": 11.941, "b": 3.664, "c": 10.135, "beta": 100.85}, "sites": [["V", "2a", 0, 0, 0], ["V", "2a", 0.0543, 0, 0.3633], ["V", "2a", 0.1259, 0, 0.7256], ["V", "2a", 0.7005, 0, 0.9971], ["V", "2a", 0.7586, 0, 0.3594], ["V", "2a", 0.8266, 0, 0.7231], ["O", "2a", 0.027, 0, 0.1654], ["O", "2a", 0.0899, 0, 0.5598], ["O", "2a", 0.161, 0, 0.9519], ["O", "2a", 0.2324, 0, 0.361], ["O", "2a", 0.2936, 0, 0.747], ["O", "2a", 0.5326, 0, 0.9764], ["O", "2a", 0.5918, 0, 0.3624], ["O", "2a", 0.6654, 0, 0.7705], ["O", "2a", 0.7346, 0, 0.1625], ["O", "2a", 0.7993, 0, 0.5585], ["O", "2a", 0.853, 0, 0.9552], ["O", "2a", 0.9137, 0, 0.3613], ["O", "2a", 0.9739, 0, 0.7686]], "relaxed_in": "r²SCAN+U (U = 1 eV on V)", "before_relaxation": {"source": "a measured one from the Crystallography Open Database", "space_group": "Pc", "cell": {"a": 10.054, "b": 3.708, "c": 11.955, "beta": 100.91}, "sites": [["V", "2a", 0, 0.2026, 0], ["V", "2a", 0.0031, 0.2642, 0.296], ["V", "2a", 0.3663, 0.2497, 0.0715], ["V", "2a", 0.3698, 0.2511, 0.3737], ["V", "2a", 0.6367, 0.2485, 0.943], ["V", "2a", 0.6383, 0.2522, 0.2454], ["O", "2a", 0.002, 0.2589, 0.4833], ["O", "2a", 0.0027, 0.244, 0.8379], ["O", "2a", 0.0029, 0.26, 0.1563], ["O", "2a", 0.1984, 0.248, 0.0409], ["O", "2a", 0.2026, 0.2536, 0.3362], ["O", "2a", 0.3915, 0.2503, 0.5403], ["O", "2a", 0.4098, 0.249, 0.2191], ["O", "2a", 0.4129, 0.248, 0.9084], ["O", "2a", 0.5939, 0.2511, 0.4064], ["O", "2a", 0.5947, 0.249, 0.096], ["O", "2a", 0.6155, 0.249, 0.7763], ["O", "2a", 0.8048, 0.246, 0.9767], ["O", "2a", 0.8052, 0.2531, 0.2717]]}}, "values": {"formation_energy_eV_per_atom": -2.406, "energy_above_hull_meV_per_atom": 0, "band_gap_eV": 0.0, "states_at_fermi_level_per_eV_per_atom": 0.06, "unenhanced_sommerfeld_coefficient_mJ_per_K2_per_mol_of_atoms": 0.15, "density_g_per_cm3": 3.92, "volume_Å3_per_atom": 11.46, "magnetic_order": "ferromagnetic", "kind_of_order_is_decided_in_this_method": false, "net_moment_μB_per_formula_unit": 4.0, "dimensions_of_bonding": 3, "is_polar": true, "nearest_neighbours_Å": {"V–O": 1.64}, "neighbours": {"V1 and V6": "6 O at 1.64 to 2.31 Å [VO₆ octahedron, uneven bonds, angles 73 to 106°]", "V2": "6 O (1 at 1.67 and 5 at 1.89 to 2.13 Å) [VO₆ octahedron, uneven bonds, angles 76 to 104°]", "V3 and V4": "6 O (1 at 1.65, 4 at 1.92 to 1.98 and 1 at 2.25 to 2.26 Å) [VO₆ octahedron, uneven bonds, angles 77 to 104°]", "V5": "6 O at 1.85 to 2.00 Å [VO₆ octahedron, angles 80 to 100°]", "O1, O2, O9 and O10": "2 V (1 at 1.64 to 1.65 and 1 at 1.96 to 1.98 Å) (174 to 178° apart)", "O3 and O8": "4 V at 1.92 to 2.26 Å", "O4": "3 V (2 at 1.86 and 1 at 2.13 Å, the nearest two 160° apart)", "O5, O6 and O7": "3 V at 1.89 to 2.00 Å", "O11 and O13": "3 V (1 at 1.73, 1 at 1.94 to 1.95 and 1 at 2.31 Å, the nearest two 152 to 153° apart)", "O12": "2 V at 1.67 and 1.85 Å (180° apart)"}, "shortest_distances_of_other_pairs_Å": {"V–V": 3.02}, "lowest_mixture_of_other_formulas": [{"formula": "V3O7", "space_group": "C2/c", "share_of_atoms": 0.526, "formation_energy_eV_per_atom": -2.347, "structure_is_from": "the Materials Project"}, {"formula": "VO2", "space_group": "P2_1/c", "share_of_atoms": 0.474, "formation_energy_eV_per_atom": -2.465, "structure_is_from": "our own calculations"}], "energy_above_that_mixture_meV_per_atom": -3}, "measured": ["Measured at an unlisted temperature, in space group C2/m: a = 11.922 Å, b = 3.680 Å, c = 10.138 Å and β = 100.87° (Dernier, Materials Research Bulletin 9, 955, 1974; COD 1542187). The relaxed volume is 0.3% smaller. The relaxed crystal is less symmetric than the measured one: its cell's shape differs by strains of up to 0.3%, and its atoms are displaced by up to 0.08 Å.", "The calculation began from the structure of COD 2104009 (Höwing et al., Acta Crystallographica B, 2003, doi:10.1107/S0108768103023437).", "Measured on V6O13 (phase not stated): band gap 0.12 eV (100 K, insulating phase, approximate, angle-integrated photoemission gap, soft X-ray photoemission).", "Measured on V6O13 (monoclinic, C2/m): density 3.9 g/cm³.", "Measured on V6O13 (C2/m): formation enthalpy -1062 kcal/mol (298 K).", "Measured on V6O13 (Pc): volume 11.52 Å³/atom (95 K, diffraction).", "Measured on V6O13 (Pc): volume 11.54 Å³/atom (95 K, diffraction)."], "notes_on_the_results": {"notes": ["The crystal's relaxation began in space group Pc with 38 atoms in the primitive cell, and ended within 0.03 Å of the higher symmetry of space group Cm.", "Through their 6 O, V1 and V6 each share edges with 4 V, and corners with 4 V (V–O–V 150 to 178°). Through their 6 O, V2 and V5 each share edges with 2 V, and corners with 5 V (V–O–V 152 to 180°). Through their 6 O, V3 and V4 each share edges with 5 V, and corners with 4 V (V–O–V 144 to 178°).", "Another structure of this formula, one from the Materials Project in space group C2/m, lies 1 meV per atom above the crystal, which counts as a tie, and has nearly the same volume.", "The magnetic order is undecided, since the lowest states are too close to rank with confidence.", "Occupations of the d shells' natural orbitals, out of 1 for each spin, with U = 1 eV on V: V5, majority 0.81, 0.62, 0.33, 0.27, 0.20 and minority 0.29, 0.25, 0.16, 0.14, 0.11; V2, majority 0.72, 0.45, 0.35, 0.29, 0.26 and minority 0.31, 0.27, 0.21, 0.18, 0.13; V6, majority 0.40, 0.37, 0.34, 0.33 × 2 and minority 0.34, 0.33, 0.27, 0.26, 0.21; V3, majority 0.89, 0.34, 0.31, 0.30, 0.27 and minority 0.30, 0.26, 0.22, 0.21, 0.10. Other sites are left out.", "The electrons with a U may settle in several states, and this is the lowest that a search found in this cell.", "The crystal comes out as a metal with its U, which suits insulators: a U favours moments, and an order of charges or orbitals that would open a gap can be missed."]}, "run_times": {"relaxation_and_ground_state": ["The learned potential PET-OMat, first guess at the structure, which DFT may not use (38 atoms): 10 s on 4 vCPUs (AMD EPYC).", "r²SCAN+U single point, 2 runs (38 atoms, 24 k-points, spin-polarised): 72 s to 1.7 min each on 4 vCPUs.", "r²SCAN+U single point, 61 runs: from 9 s (38 atoms, 16 k-points, spin-polarised, light settings) to 3.8 min (38 atoms, 210 k-points, spin-polarised) on 16 vCPUs, summing to 55 min.", "r²SCAN+U search for the lowest filling of the orbitals, 2 runs (38 atoms, 6 k-points, spin-polarised, light settings): 39 to 70 s each on 4 vCPUs (Intel Xeon 6975P-C).", "r²SCAN+U relaxation, 3 runs (38 atoms): from 8 s (100 k-points, 9 steps) to 10 s (84 k-points, spin-polarised, 8 steps) on one H100 GPU, summing to 25 s.", "r²SCAN+U relaxation, 13 runs (38 atoms, spin-polarised): from 1.8 min (100 k-points, 3 steps) to 5.0 min (100 k-points, 9 steps) on 16 vCPUs (AMD EPYC), summing to 50 min.", "r²SCAN+U single point with band energies (19 atoms, 432 k-points, bands at 283 k-points, spin-polarised): 61 s on 16 vCPUs (AMD EPYC).", "r²SCAN+U single point with band energies (19 atoms, 432 k-points, bands at 37 k-points, spin-polarised): 3.4 min on 4 vCPUs (Intel Xeon 6975P-C).", "Together these used 29 vCPU-hours and 25 s of an H100."]}}